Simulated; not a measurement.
{"formula": "Hf2Rh3In2", "space_group": "R-3m", "property": "orbital make-up of the electronic states", "method": {"name": "r²SCAN, with Löwdin's projections of the states", "program": "our DFT code", "known_error": "In our tests on 61 crystals, our DFT code and VASP agreed within 0.05 eV on a centre and 1 point on a share nine times in ten, but another choice of orbitals often changes a share by 10 to 60% of itself, and typically moves a centre by 0.1 eV, or by 0.3 for an early metal's d and 0.7 for a metal's p."}, "notes": ["Our DFT code projects the states on free atoms' orbitals, made orthogonal by Löwdin's method, and our own script averages over energy, so counts and shares are approximate.", "A shell's centre is the mean energy of the middle 80% of its filled states, over all its element's atoms, and its marks are the means around their 10% and 90% points. Its count includes its share of the bonds, so a formally empty shell has one too.", "Energies are from the Fermi level, and states are counted down to −12 eV, or −17 for Hf 5d, In 5s and In 5p. A shell may have gaps between its marks, so its centre is a mean and needn't be a level. Weight in a distant band can pull a mark far out, and the centre too.", "Densities of states are of both spins, and are converged to about 5%, except beside narrow peaks and in dips. Those at the Fermi level are averaged over about 0.1 eV, so beside a steep edge they take in its tail.", "The rest of the states lies in shells that aren't named, such as most elements' outer s, or in no orbital, as between the atoms. Most metals' empty p shells aren't projected on, so their neighbours' counts and shares take in part of that weight.", "These states are calculated without spin–orbit coupling, which would split Hf 5d and In 5p."], "values": {"filled_shells": {"Hf 5d": {"electrons_per_atom": 2.8, "centre_eV": -3.14, "lower_mark_eV": -5.3, "upper_mark_eV": -0.8}, "Rh 4d": {"electrons_per_atom": 8.3, "centre_eV": -3.08, "lower_mark_eV": -4.7, "upper_mark_eV": -1.6}, "In 5s": {"electrons_per_atom": 1.1, "centre_eV": -6.44, "lower_mark_eV": -8.6, "upper_mark_eV": -2.4}, "In 5p": {"electrons_per_atom": 2.2, "centre_eV": -3.32, "lower_mark_eV": -6.8, "upper_mark_eV": -0.7}}, "states_at_the_fermi_level_per_eV_per_atom": 0.26, "mean_states_per_eV_per_atom_in_ranges_from_the_fermi_level": {"−1.5 to 0 eV": 0.43, "−0.3 to 0 eV": 0.26, "0 to 0.3 eV": 0.26, "0 to 1.5 eV": 0.49}, "shares_at_the_fermi_level_percent": {"Rh 4d": 33, "Hf 5d": 25, "In 5p": 23, "In 5s": 2, "the rest": 17}, "states_at_the_fermi_level_per_eV_per_atom_of_its_element": {"Hf 5d": 0.23, "Rh 4d": 0.2, "In 5s": 0.022, "In 5p": 0.21}}, "structure": {"cell": {"a": 4.56, "c": 21.635}, "sites": [["Hf", "6c", 0, 0, 0.381], ["Rh", "3a", 0, 0, 0], ["Rh", "6c", 0, 0, 0.2579], ["In", "6c", 0, 0, 0.1299]], "relaxed_in": "r²SCAN", "starting_structure": "a calculated one from the Alexandria database"}, "ground_state": {"method": "r²SCAN", "program": "our DFT code", "energy_above_hull_meV_per_atom": 0, "magnetic_order": "none"}, "notes_on_the_results": {"notes": ["Within 1.5 eV of the Fermi level the density of states, per eV and atom and averaged over about 0.1 eV, is highest (0.93) at the upper end of that range. Within 1.5 eV of the Fermi level it is lowest (0.24) at −0.15 eV."]}, "run_times": {"this_property": ["Our DFT code, r²SCAN single point with density of states (7 atoms, 9×9×9 k-mesh, 17×17×17 k-mesh for the density of states): 28 s on 16 vCPUs (AMD EPYC)."]}}